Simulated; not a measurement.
{"formula": "Ca2VO3", "space_group": "P-3m1", "property": "phonon spectrum", "method": {"name": "harmonic phonons by finite displacements in r²SCAN+U", "program": "The DFT code for the forces and phonopy 4.13 for the interpolation, with our own scripts for the force constants and sums", "known_error": "In our tests of r²SCAN on magnetic insulators, mostly with a U, the highest optical frequency at Γ, without any longitudinal shift, was typically 1% from the measured one and at worst 35% (17 crystals), and the entropy, which lacks the spins' part, up to 22% too low (4)."}, "notes": ["The force constants are from frozen waves at 8 distinct wavevectors, on a superlattice that is at least 6 Å across.", "In its magnetic state the force constants repeat in a cell 2 times the primitive one, in which modes are counted.", "The LO–TO splitting is from Born charges and ε∞ found by perturbation theory with PBEsol+U, on the crystal as relaxed in PBEsol+U, with a U of 2.4 eV on V, so the longitudinal modes and the highest frequency are less sure than the rest.", "The modes are counted in a larger cell than the crystal's primitive one, and each wave holds several of the crystal's own. So Γ, the zone's boundary and a wave that doubles the cell are here the larger cell's, and no frequency counts as the crystal's value at one of those.", "On a superlattice under 10 Å across the displacements may be off by 5% or more, since it has few of the long waves on which they rest.", "The sums over the modes are given whether or not the crystal survives to each temperature, and leave out anharmonicity, thermal expansion and the spins' part.", "An instability between the calculated wavevectors could be missed, as could a weak one to a uniform strain.", "The Debye temperature is that of a Debye spectrum with the same mean frequency, and can lie far from the usual one, which rests on the sound waves.", "The dispersion's lines are in the reciprocal axes of the conventional cell, and run from Γ up to the wave that doubles the cell in which modes are counted, so each point also has the modes that are folded onto it. A point with * is interpolated, which is least sure for the lowest branches, and can make a real mode imaginary. At ζ = 0 the longitudinal modes have their shift for that direction. On a superlattice under 10 Å across, a low mode with * can be off by half or more, as one was in our test of HfVGe. The moments make some equivalent directions unlike. Each line is only one of those, and its indices don't say which.", "Wavevectors q are in the reciprocal axes of the conventional cell.", "The remaining notes are on the crystal's structure and ground state.", "In our tests on oxides, the gap in r²SCAN with a U missed measured ones by 0.5 eV on average, and was about as often too wide as too narrow.", "r²SCAN+U can choose the wrong magnetic order, or give one to a crystal that really has none."], "caution": "The crystal's structure or ground state is in some doubt; see the notes after the results.", "values": {"has_imaginary_modes": false, "highest_frequency_cm-1": 579, "dispersion_in_the_larger_cell_cm-1": {"(ζ, 0, 0)": {"ζ = 0": [0, 0, 0, 176, 177, 178, 181, 199, 205, 206, 215, 216, 223, 268, 296, 309, 325, 329, 340, 348, 349, 357, 359, 374, 375, 379, 384, 392, 407, 409, 409, 474, 491, 498, 519, 566], "ζ = 1/4*": [133, 135, 188, 191, 195, 197, 208, 218, 220, 221, 235, 247, 260, 284, 289, 304, 310, 318, 331, 340, 345, 360, 373, 375, 379, 384, 390, 398, 406, 411, 431, 442, 454, 477, 490, 540], "ζ = 1/2": [193, 193, 205, 205, 206, 206, 209, 209, 216, 216, 224, 224, 289, 289, 329, 329, 340, 340, 349, 349, 356, 356, 367, 367, 376, 376, 384, 384, 405, 405, 411, 411, 473, 473, 488, 488]}, "(ζ, ζ, 0)": {"ζ = 0": [0, 0, 0, 176, 177, 178, 180, 199, 205, 206, 215, 216, 223, 268, 296, 309, 326, 329, 340, 349, 349, 357, 358, 373, 375, 379, 384, 392, 407, 409, 409, 474, 491, 498, 519, 565], "ζ = 1/3*": [150, 154, 198, 200, 203, 213, 215, 221, 223, 250, 256, 263, 269, 292, 300, 303, 305, 317, 336, 341, 357, 357, 370, 375, 378, 379, 399, 404, 404, 408, 430, 432, 448, 457, 470, 535], "ζ = 1/2": [193, 193, 205, 205, 206, 206, 209, 209, 216, 216, 224, 224, 289, 289, 329, 329, 340, 340, 349, 349, 356, 356, 367, 367, 376, 376, 384, 384, 405, 405, 411, 411, 473, 473, 488, 488]}, "(0, 0, ζ)": {"ζ = 0": [0, 0, 0, 176, 177, 177, 178, 199, 205, 206, 215, 216, 223, 275, 296, 309, 325, 326, 329, 340, 349, 357, 372, 373, 375, 384, 392, 407, 407, 409, 410, 474, 479, 492, 519, 567], "ζ = 1/4*": [53, 53, 82, 145, 145, 197, 198, 198, 204, 206, 214, 215, 229, 230, 291, 323, 325, 326, 336, 340, 354, 361, 370, 374, 381, 384, 397, 406, 408, 409, 410, 456, 482, 500, 515, 574], "ζ = 1/2": [96, 96, 109, 110, 155, 163, 195, 203, 205, 205, 207, 215, 225, 227, 284, 319, 325, 326, 340, 350, 354, 368, 369, 375, 383, 384, 404, 406, 408, 410, 417, 436, 485, 504, 512, 579]}}, "density_of_states": {"bin_width_cm-1": 40, "percent_of_modes": [0, 0, 1, 3, 10, 16, 7, 8, 13, 18, 10, 6, 5, 2, 0]}, "mean_frequency_cm-1": 318, "mean_frequency_by_element_cm-1": {"Ca": 256, "V": 237, "O": 387}, "debye_temperature_of_the_mean_frequency_K": 610, "widest_gap_cm-1": 0, "zero_point_energy_meV_per_atom": 59.2, "vibrational_free_energy_meV_per_atom": {"50 K": 59, "100 K": 58, "200 K": 51, "298 K": 36, "600 K": -48, "1000 K": -216}, "vibrational_entropy_J_per_K_mol_atoms": {"50 K": 0.4, "100 K": 2.9, "200 K": 11.0, "298 K": 18.3, "600 K": 33.9, "1000 K": 46.3}, "isochoric_heat_capacity_J_per_K_mol_atoms": {"50 K": 1.3, "100 K": 7.0, "200 K": 16.3, "298 K": 20.3, "600 K": 23.7, "1000 K": 24.5}, "isochoric_specific_heat_at_298_K_J_per_g_K": 0.681, "mean_on_site_force_constant_N_per_m": {"Ca": 170, "V": 185, "O": 147}, "rms_displacement_along_one_axis_at_298_K_Å": {"Ca": 0.066, "V": 0.062, "O": 0.071}, "rms_displacement_along_one_axis_at_0_K_Å": {"Ca": 0.043, "V": 0.039, "O": 0.054}, "rms_displacement_by_axis_at_298_K_Å": {"Ca": {"c": 0.068, "perpendicular to c": 0.064}, "V": {"c": 0.062, "perpendicular to c": 0.062}, "O": {"c": 0.071, "perpendicular to c": 0.07}}}, "structure": {"cell": {"a": 3.285, "c": 7.888}, "sites": [["Ca", "2d", "1/3", "2/3", 0.3215], ["V", "1a", 0, 0, 0], ["O", "1b", 0, 0, 0.5], ["O", "2d", "1/3", "2/3", 0.8547]], "relaxed_in": "r²SCAN+U (U = 1 eV on V)", "starting_structure": "a calculated one from the Open Quantum Materials Database"}, "ground_state": {"method": "r²SCAN+U", "program": "dft", "energy_above_hull_meV_per_atom": 27, "magnetic_order": "antiferromagnetic"}, "notes_on_the_results": {"notes": ["At Γ the optical modes are at 176, 177, 177, 178, 199, 205, 206, 215, 216, 223, 268, 296, 309, 325, 326, 329, 340, 349, 349, 357, 372, 375, 379, 384, 392, 407, 408, 409, 410, 474, 492, 498 and 519 cm⁻¹. That is without the field of a longitudinal wave, with which the highest is 568 cm⁻¹.", "On the zone's boundary, where a wave doubles the cell, the lowest mode at each point is 96 cm⁻¹ at q = (0, 0, 1/2), 130 cm⁻¹ at q = (1/4, 0, 0), 137 cm⁻¹ at q = (0, 1/4, 1/2), 187 cm⁻¹ at q = (1/4, 1/4, 1/2), 192 cm⁻¹ at q = (1/2, 0, 1/2), 193 cm⁻¹ at q = (1/2, 0, 0) and 194 cm⁻¹ at q = (1/4, 1/4, 0). The softest has 53% of its kinetic energy on V, 25% on Ca and 22% on O, and moves the atoms mostly perpendicular to c. V moves furthest.", "The spectrum has no gap wider than 6 cm⁻¹.", "The forces are those of its calculated antiferromagnetic order at 0 K.", "The remaining notes are on the crystal's structure and ground state.", "The lowest calculated mixture of competing phases rests on the fitted energy of V, with which that metal's compounds are usually off by 0.1 eV for each of its atoms, and seldom by over 0.3. Alloys and other metal-rich compounds of V are left out in r²SCAN+U, and one of them might lower the mixture.", "A non-collinear magnetic order, of which none was calculated, is likely to be lower.", "In its magnetic order, a distortion shifts atoms by up to 0.03 Å, which is averaged out in the structure that is given."]}, "run_times": {"this_property": ["r²SCAN+U single point, 85 runs (spin-polarised): from 18 s (24 atoms, 96 k-points) to 1.8 min (48 atoms, 48 k-points) on 16 vCPUs, summing to 65 min.", "PBEsol+U single point, 2 runs (24 atoms, spin-polarised): 19 s (36 k-points) and 73 s (150 k-points) on 4 vCPUs (Intel Xeon Platinum 8488C).", "PBEsol+U relaxation (24 atoms, 36 k-points, spin-polarised, 5 steps): 21 s on 4 vCPUs (AMD EPYC).", "PBEsol+U single point with band energies, 3 runs (24 atoms, 150 k-points, spin-polarised): from 32 s (bands at 10 k-points) to 87 s (bands at 95 k-points) on 4 vCPUs, summing to 2.8 min.", "PBEsol+U single point with band energies (24 atoms, 150 k-points, bands at 69 k-points, spin-polarised): 4 s on one H100 GPU.", "PBEsol+U single point with band energies (24 atoms, 150 k-points, bands at 6 k-points, spin-polarised): 12 s on 16 vCPUs (AMD EPYC).", "PBEsol+U DFPT permittivity and Born charges with their ground state (24 atoms, 48 k-points, 192-point k-mesh for the field's response in a reduced basis, spin-polarised): 2.8 min on 16 vCPUs (AMD EPYC).", "phonopy, phonon spectrum and thermal properties from given force constants (12 atoms): 3 s on 4 vCPUs (AMD EPYC).", "phonopy, phonon density of states from given force constants (12 atoms): 2 s on 4 vCPUs (AMD EPYC).", "phonopy, phonon dispersion from given force constants (12 atoms): 2 s on 4 vCPUs (AMD EPYC).", "Together these used 18 vCPU-hours and 4 s of an H100."]}}